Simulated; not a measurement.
{"formula": "Cr2CoB2", "space_group": "Immm", "property": "magnetic ground state among collinear orders", "method": {"name": "r²SCAN", "program": "dft", "known_error": "On metals of V to Ni other than oxides and halides in our tests, it told rightly whether a magnet has a net moment or is an antiferromagnet in 82 of 96, made strong magnets' net moments 14% too large on average, and gave moments to 13 of 22 that have no magnetic order. Its competing phases and elements may have used any of our builds. Put on one zero, their energies agreed within 0.13 meV per atom in nine of ten, but about one magnetic run in fifty ended in another state."}, "notes": ["The moments are spins alone, and a site's is that within a sphere whose radius is about 0.4 of its atom's shortest bond.", "r²SCAN puts the magnetic metals Cr, Fe and Co too low in energy beside many of their compounds, so one that has been made can seem unstable, most of all where that element is among its competing phases.", "Plain r²SCAN's moments in the antiferromagnetic metals that we tested were about right where the measured ones are large, but 1 to 2 μB too high where those are about 2 μB or less. Plain r²SCAN also gives moments, small or large, to many metals that have no magnetic order."], "caution": "Some of these results are doubtful; see the notes after them.", "values": {"magnetic_order": "antiferromagnetic", "kind_of_order_is_decided_in_this_method": true, "net_moment_μB_per_formula_unit": 0.0, "site_moments_μB": {"Cr": [1.35, -1.35]}, "list_of_orders": [{"order": "the ground state's order (spins opposed in all of the Cr–Cr pairs at 2.70 Å)", "energy_meV_per_magnetic_atom": -64}, {"order": "spins opposed in none of the Co–Cr pairs at 2.50 Å, all at 2.58 Å and none of the Cr–Cr pairs at 2.70 Å (0.5 μB on Co)", "energy_meV_per_magnetic_atom": -54}, {"order": "spins opposed in half of the Co–Cr pairs at 2.50 Å, all at 2.58 Å and none of the Cr–Cr pairs at 2.70 Å (0.9 μB on Cr and 0.4 μB on Co)", "energy_meV_per_magnetic_atom": -9.8}, {"order": "no moments", "energy_meV_per_magnetic_atom": 0}]}, "structure": {"cell": {"a": 2.985, "b": 4.396, "c": 6.713}, "sites": [["Cr", "4i", 0, 0, 0.2988], ["Co", "2b", 0, 0.5, 0.5], ["B", "4g", 0, 0.3016, 0]], "relaxed_in": "r²SCAN", "starting_structure": "a guess, made by putting other elements into another crystal's structure, and relaxing or resizing it with learned potentials"}, "ground_state": {"method": "r²SCAN", "program": "dft", "energy_above_hull_meV_per_atom": 71}, "notes_on_the_results": {"notes": ["By their coarse meshes of k-points, the list's energies can be several meV off.", "Spins are opposed in all of the Cr–Cr pairs at 2.70 Å and in all at 2.74 Å. The spins form alternating (011) layers, 1.5 to 2.2 Å apart.", "This is the lowest state found from 26 collinear starts. The list's distances and energies, per Cr, are from rougher runs with fewer k-points, on one structure close to the final one. With the two compared states relaxed and with the full k-points, this state lies 44 meV per Cr below the state without moments."]}}